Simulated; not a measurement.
{"formula": "ZnSiAs2", "space_group": "I-42d", "property": "core-level shift in X-ray photoemission", "of": {"line": "Si 2p", "reference": "silicon, in space group 227"}, "method": {"name": "r²SCAN without spin–orbit coupling, with a core electron taken out of one atom in a supercell of 64 atoms, and the valence electrons relaxed (ΔSCF). Our own script subtracts the reference crystal's result", "program": "VASP 6.6.1, with our DFT code and pydefect 0.10.1 for a charged supercell's images", "known_error": "In our tests on 31 lines of mostly covalent crystals with a gap and no oxygen or halogen, it missed the measured shifts by 0.3 eV on average, usually too high, and by about 0.9 in diamond, AlN and ZnS, while in ionic oxides most shifts were about 1 eV too high."}, "notes": ["The hole leaves the supercell charged. The screening part includes a correction of +0.17 eV for its periodic images, with the electrons' permittivity of 10.9 to 11.1 that our DFT code gives in r²SCAN.", "Counted from the valence band's top, as the known error's measurements of such crystals are too, a shift tells as much of that top as of the atom's charge. Counted from the Fermi level, as most spectra are, the line would lie higher by up to that top's real distance from the conduction band. The top is r²SCAN's, whose error differs between kinds of state, so a small shift between two crystals with unlike tops may be the functional's.", "The reference is counted from its valence band's top, so the shift is higher than it would be from its Fermi level, by up to its gap. The reference's hole is corrected for its periodic images, and that is subtracted with it.", "A positive shift is a higher binding energy than the reference's. The initial-state part is from the level's depth in the ground state, and the screening part is positive where the hole is screened less well than in the reference. Satellites, vibrations and surfaces are left out.", "The level's depth is from the crystal's own cell, and the screening part from two runs of the supercell with the same settings, with the hole and without. There the hole's atom is a species of its own, and the others may have softer PAW files.", "The reference was calculated at its measured structure.", "The remaining notes are on the crystal's structure and ground state.", "The gap in r²SCAN is typically 20 to 30% too narrow, by our tests."], "structure": {"cell": {"a": 5.606, "c": 10.926}, "sites": [["Zn", "4a", 0, 0, 0], ["Si", "4b", 0, 0, 0.5], ["As", "8d", 0.2628, 0.25, 0.125]], "relaxed_in": "r²SCAN", "starting_structure": "a calculated one from the Materials Project"}, "values": {"binding_energy_from_the_valence_band_top_eV": 99.95, "binding_energy_shift_eV": 1.16, "initial_state_part_eV": 1.2, "screening_part_eV": -0.04, "counted_from": "the valence band's top", "reference_counted_from": "the valence band's top"}, "ground_state": {"method": "r²SCAN", "program": "our DFT code", "energy_above_hull_meV_per_atom": 0, "magnetic_order": "none"}, "run_times": {"this_property": ["Our DFT code, r²SCAN DFPT permittivity and Born charges with their ground state (8 atoms, 5×5×5 k-mesh, 8×8×8 k-mesh for the density and further k-points of its own for the field's response): 33 s on 16 vCPUs (AMD EPYC).", "Our DFT code, r²SCAN DFPT permittivity and Born charges with their ground state (2 atoms, 9×9×9 k-mesh, 9×9×9 k-mesh for the density and further k-points of its own for the field's response): 3 s on 4 vCPUs (AMD EPYC).", "pydefect, image-charge correction, 2 runs: 2 s each on 4 vCPUs (AMD EPYC).", "Its runs, timed or not, include those on its reference."]}}